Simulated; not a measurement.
{"formula": "MgHgZnF6", "space_group": "P-31c", "property": "band gap", "method": {"name": "HSE06, without phonons or spin–orbit coupling, but for the values that name the coupling", "program": "dft"}, "notes": ["The change that spin–orbit coupling makes to the gap is from HSE06 made self-consistent with it."], "structure": {"cell": {"a": 5.272, "c": 9.667}, "sites": [["Mg", "2c", "1/3", "2/3", 0.25], ["Hg", "2b", 0, 0, 0], ["Zn", "2d", "2/3", "1/3", 0.25], ["F", "12i", 0.0061, 0.3625, 0.139]], "relaxed_in": "r²SCAN", "starting_structure": "a calculated one from the Alexandria database"}, "values": {"band_gap_eV": 4.47, "gap_type": "direct", "valence_top_at": "Γ", "conduction_bottom_at": "Γ", "least_direct_gap_eV": 4.47, "band_gap_with_spin_orbit_eV": 4.38, "least_direct_gap_with_spin_orbit_eV": 4.38}, "ground_state": {"method": "r²SCAN", "program": "dft", "energy_above_hull_meV_per_atom": 29, "band_gap_eV": 2.92, "band_gap_with_spin_orbit_eV": 2.85, "magnetic_order": "none"}, "notes_on_the_results": {"on_the_method": {"known_error": "In our tests on ten ionic halides to which it gave 4 to 6 eV, HSE06 was 1.1 to 2.6 eV narrower than the measured band gap."}}, "run_times": {"this_property": ["HSE06 single point with band energies (18 atoms, 48 k-points, bands at 3 k-points): 41 s on 16 vCPUs (Intel Xeon).", "HSE06 single point (18 atoms, 32 k-points): 8 s on 16 vCPUs (AMD EPYC).", "HSE06+SOC single point (18 atoms, 32 k-points): 68 s on 16 vCPUs (AMD EPYC).", "Together these used 31 vCPU-minutes."]}}